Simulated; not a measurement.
{"formula": "ScRhPtCu", "space_group": "Pmmm", "property": "relaxed structure and formation energy", "method": {"name": "r²SCAN", "program": "our DFT code", "known_error": "On alloys and other crystals with few anions or none in our tests, it missed measured formation enthalpies by 0.05 eV per atom and volumes by 1.5% on average. Its competing phases and elements may have used one too. Put on one zero, their energies agreed within 0.13 meV per atom in nine of ten, but about one magnetic run in fifty ended in another state."}, "notes": ["A learned potential took the relaxation's first steps, and DFT finished it. No distortion of lower symmetry was looked for, except any that an order of spins or orbitals brings, so the crystal may be unstable against one.", "The values with spin–orbit coupling rest on a further run, with no atom moved. All the others leave it out. In our tests on six compounds, our DFT code and VASP differed by 0.01 eV per atom on average in the coupling's effect on the formation energy.", "The hull is built from a list of measured and predicted phases of these elements, in the same method. Most of those were relaxed by a learned potential and then loosely by DFT, which in a few left the potential's cell as it was.", "In our tests the cohesive energies of 22 transition metals missed by 0.4 eV per atom on average, and a compound carries its elements' errors in proportion.", "The states at the Fermi level are averaged over about 0.1 eV.", "The formation energy is relative to hcp Sc (ferromagnetic in r²SCAN, unlike the real metal; the moments lower that metal by about 40 meV per Sc atom), fcc Rh, fcc Pt and fcc Cu.", "Our list of phases has no other structure of this formula, so none was compared."], "structure": {"cell": {"a": 3.683, "b": 3.921, "c": 4.069}, "sites": [["Sc", "1a", 0, 0, 0], ["Rh", "1f", 0.5, 0.5, 0], ["Pt", "1d", 0.5, 0, 0.5], ["Cu", "1g", 0, 0.5, 0.5]], "relaxed_in": "r²SCAN", "before_relaxation": {"source": "a calculated one from the Alexandria database", "space_group": "Pmmm", "cell": {"a": 3.714, "b": 3.974, "c": 4.103}, "sites": [["Sc", "1a", 0, 0, 0], ["Rh", "1f", 0.5, 0.5, 0], ["Pt", "1d", 0.5, 0, 0.5], ["Cu", "1g", 0, 0.5, 0.5]]}}, "values": {"formation_energy_eV_per_atom": -0.792, "energy_above_hull_meV_per_atom": 0, "cohesive_energy_eV_per_atom": 5.55, "band_gap_eV": 0.0, "states_at_fermi_level_per_eV_per_atom": 0.5, "unenhanced_sommerfeld_coefficient_mJ_per_K2_per_mol_of_atoms": 1.17, "density_g_per_cm3": 11.49, "volume_Å3_per_atom": 14.69, "magnetic_order": "none", "formation_energy_with_spin_orbit_eV_per_atom": -0.778, "band_gap_with_spin_orbit_eV": 0.0, "states_at_fermi_level_with_spin_orbit_per_eV_per_atom": 0.52, "dimensions_of_bonding": 3, "is_polar": false, "nearest_neighbours_Å": {"Pt–Cu": 2.69, "Sc–Rh": 2.69}, "neighbours": {"Sc": "4 Rh at 2.69 Å, 4 Pt at 2.74 Å and 4 Cu at 2.83 Å [cuboctahedron]", "Rh": "4 Sc at 2.69 Å, 4 Cu at 2.74 Å and 4 Pt at 2.83 Å [cuboctahedron]", "Pt": "4 Cu at 2.69 Å, 4 Sc at 2.74 Å and 4 Rh at 2.83 Å [cuboctahedron]", "Cu": "4 Pt at 2.69 Å, 4 Rh at 2.74 Å and 4 Sc at 2.83 Å [cuboctahedron]"}, "shortest_distances_of_other_pairs_Å": {"Sc–Sc": 3.68, "Rh–Rh": 3.68, "Pt–Pt": 3.68, "Cu–Cu": 3.68}, "lowest_mixture_of_other_formulas": [{"formula": "ScPt2Cu", "space_group": "P4/mmm", "share_of_atoms": 0.357, "formation_energy_eV_per_atom": -0.954, "structure_is_from": "OQMD"}, {"formula": "ScRh2Pt", "space_group": "P4/mmm", "share_of_atoms": 0.286, "formation_energy_eV_per_atom": -0.83, "structure_is_from": "Alexandria"}, {"formula": "Sc5Rh6Cu", "space_group": "Immm", "share_of_atoms": 0.214, "formation_energy_eV_per_atom": -0.919, "structure_is_by_analogy": true}, {"formula": "Cu", "share_of_atoms": 0.143}], "energy_above_that_mixture_meV_per_atom": -17}, "notes_on_the_results": {"notes": ["The relaxed crystal is itself among the listed phases, one from Alexandria.", "No lower state came from starting with parallel or opposed spins."]}, "run_times": {"relaxation_and_ground_state": ["The learned potential PET-MAD, first guess at the structure, which DFT may not use (4 atoms): 14 s on 4 vCPUs (AMD EPYC).", "Our DFT code, r²SCAN single point, 12 runs: from 7 s (4 atoms, 560 k-points, light settings) to 30 s (8 atoms, 280 k-points, spin-polarised, light settings) on 4 vCPUs, summing to 2.9 min.", "Our DFT code, r²SCAN relaxation (4 atoms, 640 k-points, 5 steps): 13 s on 4 vCPUs (AMD EPYC).", "Our DFT code, r²SCAN relaxation (4 atoms, 3,432 k-points, 5 steps): 19 s on 16 vCPUs (AMD EPYC).", "Our DFT code, r²SCAN single point with band energies (4 atoms, 700 k-points, bands at 576 k-points): 14 s on 4 vCPUs (AMD EPYC).", "Our DFT code, r²SCAN single point with density of states (4 atoms, 2,662 k-points): 29 s on 4 vCPUs (Intel Xeon).", "Our DFT code, r²SCAN+SOC single point with density of states (4 atoms, 2,662 k-points): 34 s on 16 vCPUs (AMD EPYC).", "Together these used 30 vCPU-minutes."]}}